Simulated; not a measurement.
{"formula": "Ti2Nb2Rh", "space_group": "I4/mmm", "property": "relaxed structure and formation energy", "method": {"name": "r²SCAN", "program": "dft", "known_error": "On alloys and other crystals with few anions or none in our tests, it missed measured formation enthalpies by 0.05 eV per atom and volumes by 1.5% on average. Its competing phases and elements may have used any of our builds. Put on one zero, their energies agreed within 0.13 meV per atom in nine of ten, but about one magnetic run in fifty ended in another state."}, "notes": ["A learned potential took the relaxation's first steps, and DFT finished it. No distortion of lower symmetry was looked for, except any that an order of spins or orbitals brings, so the crystal may be unstable against one.", "The hull is built from a list of measured and predicted phases of these elements, in the same method. Most of those were relaxed by a learned potential and then loosely by DFT, which in a few left the potential's cell as it was.", "In our tests the cohesive energies of 22 transition metals missed by 0.4 eV per atom on average, and a compound carries its elements' errors in proportion.", "The states at the Fermi level are averaged over about 0.1 eV.", "The formation energy is relative to ω-Ti (lower in r²SCAN than its usual form), bcc Nb and fcc Rh.", "Our list of phases has no other structure of this formula, so none was compared."], "structure": {"cell": {"a": 3.166, "c": 16.263}, "sites": [["Ti", "4e", 0, 0, 0.4049], ["Nb", "4e", 0, 0, 0.1994], ["Rh", "2a", 0, 0, 0]], "relaxed_in": "r²SCAN", "before_relaxation": {"source": "a calculated one from the Alexandria database", "space_group": "I4/mmm", "cell": {"a": 3.192, "c": 16.247}, "sites": [["Ti", "4e", 0, 0, 0.4047], ["Nb", "4e", 0, 0, 0.1991], ["Rh", "2a", 0, 0, 0]]}}, "values": {"formation_energy_eV_per_atom": -0.365, "energy_above_hull_meV_per_atom": 35, "cohesive_energy_eV_per_atom": 5.9, "band_gap_eV": 0.0, "states_at_fermi_level_per_eV_per_atom": 0.89, "unenhanced_sommerfeld_coefficient_mJ_per_K2_per_mol_of_atoms": 2.1, "density_g_per_cm3": 7.83, "volume_Å3_per_atom": 16.31, "magnetic_order": "none", "dimensions_of_bonding": 3, "is_polar": false, "nearest_neighbours_Å": {"Ti–Rh": 2.72, "Nb–Nb": 2.78}, "neighbours": {"Ti": "4 Rh at 2.72 Å, 5 Nb (4 at 2.81 and 1 at 3.34 Å) and 5 Ti (1 at 3.09 and 4 at 3.17 Å)", "Nb": "8 Nb (4 at 2.78 and 4 at 3.17 Å), 5 Ti (4 at 2.81 and 1 at 3.34 Å) and 1 Rh at 3.24 Å", "Rh": "8 Ti at 2.72 Å, 4 Rh at 3.17 Å and 2 Nb at 3.24 Å"}, "lowest_mixture_of_other_formulas": [{"formula": "Ti2Rh", "space_group": "I4/mmm", "share_of_atoms": 0.6, "formation_energy_eV_per_atom": -0.667, "structure_is_from": "the Materials Project"}, {"formula": "Nb", "share_of_atoms": 0.4}], "energy_above_that_mixture_meV_per_atom": 35}, "notes_on_the_results": {"notes": ["No lower state came from starting with parallel or opposed spins."]}, "run_times": {"relaxation_and_ground_state": ["The learned potential PET-MAD, first guess at the structure, which DFT may not use (5 atoms): 14 s on 4 vCPUs (AMD EPYC).", "r²SCAN single point, 17 runs: from 7 s (5 atoms, 512 k-points, light settings) to 27 s (10 atoms, 256 k-points, spin-polarised, light settings) on 4 vCPUs (AMD EPYC), summing to 3.8 min.", "r²SCAN single point (10 atoms, 288 k-points, spin-polarised, light settings): 10 s on 16 vCPUs (AMD EPYC).", "r²SCAN relaxation (5 atoms, 576 k-points, 6 steps): 17 s on 4 vCPUs (AMD EPYC).", "r²SCAN single point with band energies (5 atoms, 675 k-points, bands at 255 k-points): 13 s on 4 vCPUs (AMD EPYC).", "Together these used 21 vCPU-minutes."]}}